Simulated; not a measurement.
{"formula": "MgRhCuAu", "space_group": "F-43m", "property": "optical response and colour of a metal", "method": {"name": "r²SCAN", "program": "dft", "known_error": "In our tests on 21 metals, its reflectance near 633 nm missed the measured one by 4 percentage points in the median, but by 19 to 28 in copper, TiN and AuAl₂, and in an earlier test by 38 in VN."}, "notes": ["The spectrum is that of independent particles, without local fields or spin–orbit coupling. The free electrons' damping isn't calculated, but taken as 0.1 eV. The transitions between bands are smeared by 0.1 eV, and their lifetimes, which would smooth peaks and dips, are left out.", "A reflectance is a flat surface's at normal incidence, and the colour is that of its mirror reflection in daylight. They and ε are means over polarisations. The film is free-standing and has that mean ε, and the sunlight is AM1.5G. The sphere is far smaller than the wavelength, and a value for a range is a mean over photon energy.", "r²SCAN puts the filled d bands of Cu and Au too high, so any transitions from them begin too low, in a true metal by some tenths of an eV.", "The lowest plasmon is taken as the first energy at which ε₁ rises through zero with an ε₂ under 2, or under 5 if that zero is sharp."], "structure": {"cell": {"a": 6.141}, "sites": [["Mg", "4a", 0, 0, 0], ["Rh", "4c", 0.25, 0.25, 0.25], ["Cu", "4b", 0.5, 0.5, 0.5], ["Au", "4d", 0.75, 0.75, 0.75]], "relaxed_in": "r²SCAN", "starting_structure": "a calculated one from the Alexandria database"}, "values": {"unscreened_plasma_energy_of_free_electrons_eV": 5.14, "lowest_plasmon_eV": null, "interband_onset_eV": null, "reflectance_percent": {"450 nm": 51, "550 nm": 54, "633 nm": 60, "650 nm": 61}, "permittivity_at_633_nm": {"ε1": -6.6, "ε2": 17}, "interband_ε2": {"0.5 eV": 19, "0.75 eV": 40, "1 eV": 39, "1.25 eV": 27, "1.5 eV": 22, "2 eV": 16, "3 eV": 11, "5 eV": 5.2}, "plasmonic_quality_−ε1/ε2_at_633_nm": 0.38, "colour_CIELAB": {"L*": 79, "a*": 3, "b*": 4, "C*": 5}, "sunlight_absorbed_by_an_opaque_piece_percent": 39, "daylight_through_a_10_nm_film_percent": 29, "absorption_of_a_small_sphere_in_water_um2_per_um3": {"400 to 700 nm": 19, "700 to 1350 nm": 5.2}, "mean_interband_ε2_from_800_to_2500_nm": 31}, "ground_state": {"method": "r²SCAN", "program": "dft", "energy_above_hull_meV_per_atom": 40, "magnetic_order": "none"}, "notes_on_the_results": {"notes": ["The mean ε₁ first rises through zero at 6.79 eV, but with an ε₂ of 3.3 that is too damped to count as a plasmon. With such a loss a zero counts only if its width is under a fifth of its energy, and this one's width is 3.35 eV. The mean ε has no plasmon up to 24 eV.", "Up to 8 eV, the mean ε₂ of the transitions between bands has a local peak of 43 at 0.9 eV. It is already over 1 at 0.3 eV, the lowest energy that is looked at, so no onset is given.", "The absorption of a small sphere of it in water has no strong, clear peak between 0.5 and 5 eV, but rises to 94 μm² per μm³ by 5 eV. The sphere's plasmon needs ε₁ near −3.5 and a small ε₂."]}, "run_times": {"this_property": ["r²SCAN single point with independent-particle optics (4 atoms, 1,024 k-points, 58 bands, k·p interpolation between the k-points): 33 s on 4 vCPUs (AMD EPYC)."]}}